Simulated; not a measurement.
{"formula": "LuAgSe2", "space_group": "P2_12_12_1", "property": "Bader charges", "method": {"name": "r²SCAN, with Bader's analysis of the density", "program": "our DFT code", "known_error": "In our tests on over 100 crystals, our DFT code's and VASP's mean charges of an element differed by 0.01 e in the median, and by about 0.3 e at most, in perchlorates, where our DFT code's match a calculation with all the electrons."}, "notes": ["A Bader charge is not an oxidation state: in a salt it's usually smaller, and in an alloy it also counts how the atoms share the space.", "Our own script averages the atoms' charges, and gives any maximum of the density on a bond between two like atoms of a non-metal or metalloid to those atoms.", "The remaining notes are on the crystal's structure and ground state.", "r²SCAN puts Cu's and Ag's filled d levels too high, so such a compound's gap is typically 0.6 to 1.1 eV too narrow, and can close."], "values": {"mean_charges_e": {"Ag": 0.34, "Lu": 1.93, "Se": -1.14}, "mean_basin_volumes_Å3": {"Ag": 21.3, "Lu": 14.5, "Se": 30.0}}, "structure": {"cell": {"a": 4.143, "b": 6.815, "c": 13.558}, "sites": [["Ag", "4a", 0.013, 0.2081, 0.377], ["Lu", "4a", 0.2283, 0.7109, 0.3711], ["Se", "4a", 0.2274, 0.585, 0.7261], ["Se", "4a", 0.2323, 0.9827, 0.528]], "relaxed_in": "r²SCAN", "starting_structure": "a calculated one from the Materials Project"}, "ground_state": {"method": "r²SCAN", "program": "our DFT code", "energy_above_hull_meV_per_atom": 6, "magnetic_order": "none"}, "run_times": {"this_property": ["Our DFT code, r²SCAN single point with Bader charges (16 atoms, 96 k-points): 88 s on 4 vCPUs (AMD EPYC)."]}}